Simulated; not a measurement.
{"formula": "Hf13S24", "space_group": "P-1", "property": "electric field gradients and quadrupole couplings", "method": {"name": "r²SCAN", "program": "dft", "known_error": "In our tests on 74 crystals, 83 quadrupole couplings of various elements lay typically 10% from the measured ones, and within 25% four times in five, though small ones can be far off."}, "notes": ["The gradients are for atoms at rest. Vzz is the tensor's principal value of largest size. A coupling is the size of eQVzz/h, for the isotope's tabulated quadrupole moment Q (Stone, IAEA, INDC(NDS)-0833, 2021). A site's number counts its element's sites in the structure's order.", "Spin–orbit coupling is left out, which can move the gradients at and beside Hf. In our tests it moved some heavy elements' by next to nothing, and Bi's in Bi₂Se₃ by over half."], "caution": "Some of these results are doubtful; see the notes after them.", "structure": {"cell": {"a": 9.435, "b": 9.437, "c": 10.882, "alpha": 67.35, "beta": 67.32, "gamma": 83.54}, "sites": [["Hf", "1a", 0, 0, 0], ["Hf", "1c", 0, 0.5, 0], ["Hf", "1d", 0.5, 0, 0], ["Hf", "2i", 0.0046, 0.5028, 0.6609], ["Hf", "2i", 0.248, 0.2572, 0.1674], ["Hf", "2i", 0.2491, 0.2549, 0.4966], ["Hf", "2i", 0.2582, 0.2581, 0.8282], ["Hf", "2i", 0.4919, 0.0015, 0.3343], ["S", "2i", 0.038, 0.7046, 0.4177], ["S", "2i", 0.0402, 0.708, 0.0842], ["S", "2i", 0.0373, 0.7016, 0.7541], ["S", "2i", 0.2084, 0.043, 0.0826], ["S", "2i", 0.2102, 0.0428, 0.7503], ["S", "2i", 0.2102, 0.0488, 0.4133], ["S", "2i", 0.2859, 0.4567, 0.2529], ["S", "2i", 0.2877, 0.4568, 0.9196], ["S", "2i", 0.2896, 0.4566, 0.5833], ["S", "2i", 0.4599, 0.7966, 0.2477], ["S", "2i", 0.4672, 0.7985, 0.5772], ["S", "2i", 0.4663, 0.7978, 0.9133]], "relaxed_in": "r²SCAN", "starting_structure": "a guess, made by putting other elements into another crystal's structure, and relaxing or resizing it with learned potentials"}, "values": {"sites": {"Hf1": {"Vzz_1e21_V_per_m2": -23.4, "asymmetry": 0.04, "isotope": "177Hf", "quadrupole_coupling_size_MHz": 1906, "highest_NQR_line_MHz": 408}, "Hf2": {"Vzz_1e21_V_per_m2": 13.6, "asymmetry": 0.41, "isotope": "177Hf", "quadrupole_coupling_size_MHz": 1110, "highest_NQR_line_MHz": 234}, "Hf3": {"Vzz_1e21_V_per_m2": 14.2, "asymmetry": 0.28, "isotope": "177Hf", "quadrupole_coupling_size_MHz": 1157, "highest_NQR_line_MHz": 246}, "Hf4": {"Vzz_1e21_V_per_m2": 7.5, "asymmetry": 0.51, "isotope": "177Hf", "quadrupole_coupling_size_MHz": 611, "highest_NQR_line_MHz": 127}, "Hf5": {"Vzz_1e21_V_per_m2": 8.34, "asymmetry": 0.44, "isotope": "177Hf", "quadrupole_coupling_size_MHz": 680, "highest_NQR_line_MHz": 143}, "Hf6": {"Vzz_1e21_V_per_m2": 8.35, "asymmetry": 0.4, "isotope": "177Hf", "quadrupole_coupling_size_MHz": 680, "highest_NQR_line_MHz": 143}, "Hf7": {"Vzz_1e21_V_per_m2": -10.1, "asymmetry": 0.04, "isotope": "177Hf", "quadrupole_coupling_size_MHz": 826, "highest_NQR_line_MHz": 177}, "Hf8": {"Vzz_1e21_V_per_m2": 8.07, "asymmetry": 0.31, "isotope": "177Hf", "quadrupole_coupling_size_MHz": 658, "highest_NQR_line_MHz": 140}, "S1": {"Vzz_1e21_V_per_m2": -0.63, "asymmetry": 0.15, "Vzz_axis": "at 61° to its shortest bond (to Hf)", "isotope": "33S", "quadrupole_coupling_size_MHz": 1.06, "highest_NQR_line_MHz": 0.532}, "S2": {"Vzz_1e21_V_per_m2": 1.95, "asymmetry": 0.38, "Vzz_axis": "towards a neighbouring Hf", "isotope": "33S", "quadrupole_coupling_size_MHz": 3.28, "highest_NQR_line_MHz": 1.68}, "S3": {"Vzz_1e21_V_per_m2": 1.0, "asymmetry": 0.89, "Vzz_axis": "at 75° to its shortest bond (to Hf)", "isotope": "33S", "quadrupole_coupling_size_MHz": 1.68, "highest_NQR_line_MHz": 0.946}, "S4": {"Vzz_1e21_V_per_m2": 1.96, "asymmetry": 0.22, "Vzz_axis": "towards a neighbouring Hf", "isotope": "33S", "quadrupole_coupling_size_MHz": 3.29, "highest_NQR_line_MHz": 1.66}, "S5": {"Vzz_1e21_V_per_m2": 1.92, "asymmetry": 0.14, "Vzz_axis": "towards a neighbouring Hf", "isotope": "33S", "quadrupole_coupling_size_MHz": 3.22, "highest_NQR_line_MHz": 1.61}, "S6": {"Vzz_1e21_V_per_m2": -0.71, "asymmetry": 0.8, "Vzz_axis": "at 32° to its shortest bond (to Hf)", "isotope": "33S", "quadrupole_coupling_size_MHz": 1.2, "highest_NQR_line_MHz": 0.66}, "S7": {"Vzz_1e21_V_per_m2": -0.67, "asymmetry": 0.68, "Vzz_axis": "at 37° to its shortest bond (to Hf)", "isotope": "33S", "quadrupole_coupling_size_MHz": 1.13, "highest_NQR_line_MHz": 0.607}, "S8": {"Vzz_1e21_V_per_m2": 0.68, "asymmetry": 0.15, "Vzz_axis": "at 87° to its shortest bond (to Hf)", "isotope": "33S", "quadrupole_coupling_size_MHz": 1.13, "highest_NQR_line_MHz": 0.569}, "S9": {"Vzz_1e21_V_per_m2": 0.58, "asymmetry": 0.44, "Vzz_axis": "at 87° to its shortest bond (to Hf)", "isotope": "33S", "quadrupole_coupling_size_MHz": 0.966, "highest_NQR_line_MHz": 0.498}, "S10": {"Vzz_1e21_V_per_m2": 0.75, "asymmetry": 0.34, "Vzz_axis": "at 88° to its shortest bond (to Hf)", "isotope": "33S", "quadrupole_coupling_size_MHz": 1.25, "highest_NQR_line_MHz": 0.638}, "S11": {"Vzz_1e21_V_per_m2": 1.01, "asymmetry": 0.38, "Vzz_axis": "at 49° to its shortest bond (to Hf)", "isotope": "33S", "quadrupole_coupling_size_MHz": 1.69, "highest_NQR_line_MHz": 0.865}, "S12": {"Vzz_1e21_V_per_m2": 1.13, "asymmetry": 0.73, "Vzz_axis": "at 68° to its shortest bond (to Hf)", "isotope": "33S", "quadrupole_coupling_size_MHz": 1.9, "highest_NQR_line_MHz": 1.03}}}, "ground_state": {"method": "r²SCAN", "program": "dft", "energy_above_hull_meV_per_atom": 13, "magnetic_order": "none"}, "notes_on_the_results": {"notes": ["By Löwdin's projections, S2's p orbital along the axis of Vzz holds 1.52 electrons, and the two across it 1.57 each on average; S4's p orbital along the axis of Vzz holds 1.52 electrons, and the two across it 1.57 each on average; S5's p orbital along the axis of Vzz holds 1.53 electrons, and the two across it 1.58 each on average. These counts move charge from anions to cations, so they compare only between sites with like neighbours, and to about 0.03 electron. In our tests an imbalance of under 0.2 electron followed the gradient poorly.", "At Hf1, Hf2, Hf3, Hf4, Hf5, Hf6, Hf7 and Hf8, a coarser mesh of k-points may change the gradient by up to a quarter, or by 0.04 × 10²¹ V/m² where it is small.", "Where the asymmetry is near 1, Vzz's sign and axis say little.", "The remaining notes are on the crystal's structure and ground state.", "The ground state's Fermi level lies about 0.6 eV above a gap of about 1.2 eV, with 4 electrons between them for every 37 atoms."]}, "run_times": {"this_property": ["r²SCAN single point with electric field gradients, 2 runs (37 atoms): 70 s (80 k-points) and 1.7 min (144 k-points) on 16 vCPUs (AMD EPYC).", "r²SCAN single point (37 atoms, 245 k-points): 5.9 min on 16 vCPUs (AMD EPYC).", "Together these used 2.3 vCPU-hours."]}}